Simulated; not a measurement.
{"formula": "Ba2Ni", "space_group": "C2/m", "property": "altermagnetism and spin splitting", "method": {"name": "r²SCAN+rVV10", "program": "dft", "known_error": "Its classing of a given order agreed with a second analysis for all 137 antiferromagnets in our tests, so it is as sure as the calculated order and structure."}, "notes": ["The remaining notes are on the crystal's structure and ground state.", "r²SCAN+rVV10 can give a metal moments that are too large, or that the real one lacks, and can choose the wrong order."], "caution": "The crystal's structure or ground state is in some doubt; see the notes after the results.", "values": {"is_altermagnet": false, "largest_spin_moment_within_a_sphere_μB": 0.37}, "structure": {"cell": {"a": 16.408, "b": 4.314, "c": 7.552, "beta": 103.13}, "sites": [["Ba", "4i", 0.094, 0, 0.2698], ["Ba", "4i", 0.3389, 0, 0.2312], ["Ni", "4i", 0.2563, 0, 0.5522]], "relaxed_in": "r²SCAN+rVV10", "starting_structure": "a calculated one from the Alexandria database"}, "ground_state": {"method": "r²SCAN+rVV10", "program": "dft", "energy_above_hull_meV_per_atom": 39, "magnetic_order": "antiferromagnetic"}, "notes_on_the_results": {"notes": ["In the calculated order, spins are parallel out to 6.52 Å, and opposed in all of the Ni–Ni pairs at 7.15 Å and in all at 7.55 Å. The real crystal's pattern can be another.", "It isn't an altermagnet, since a translation takes one spin's atoms to the other's, which makes the two spins' bands the same at every k-point. None of the orders that were searched is one.", "The remaining notes are on the crystal's structure and ground state.", "Learned potentials relaxed some other structures of this formula and put them higher, and DFT didn't calculate them, so one may still be lower."]}}